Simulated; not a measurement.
{"formula": "Cr4OF11", "space_group": "P1", "property": "magnetic ground state among collinear orders", "method": {"name": "r²SCAN+U (U = 1 eV on Cr)", "program": "dft", "known_error": "On oxides and halides with a U in our tests, it told rightly whether a magnet has a net moment or is an antiferromagnet in 158 of 184, missed measured ordered moments by 0.3 μB on average, and gave an order to 10 of 11 that really have none. Its competing phases and elements may have used any of our builds. Put on one zero, their energies agreed within 0.13 meV per atom in nine of ten, but about one magnetic run in fifty ended in another state."}, "notes": ["The moments are spins alone, and a site's is that within a sphere whose radius is about 0.4 of its atom's shortest bond.", "A label such as Cr1 counts that element's sites, in the structure's order.", "In our tests on five chlorides and bromides, the gap in r²SCAN with a U was up to 1.5 eV too narrow. We have tested no fluoride, whose gap may be several eV too narrow."], "caution": "Some of these results are doubtful; see the notes after them.", "structure": {"cell": {"a": 4.826, "b": 4.827, "c": 9.21, "alpha": 92.79, "beta": 97.98, "gamma": 119.28}, "sites": [["Cr", "1a", 0, 0, 0], ["Cr", "1a", 0.2153, 0.5474, 0.7723], ["Cr", "1a", 0.4966, 0.4816, 0.5092], ["Cr", "1a", 0.7699, 0.4027, 0.2493], ["O", "1a", 0.9629, 0.2666, 0.8805], ["F", "1a", 0.0273, 0.6979, 0.1277], ["F", "1a", 0.1396, 0.4463, 0.3752], ["F", "1a", 0.2172, 0.2308, 0.6392], ["F", "1a", 0.2547, 0.9125, 0.8834], ["F", "1a", 0.3833, 0.332, 0.1234], ["F", "1a", 0.4881, 0.8055, 0.6341], ["F", "1a", 0.5001, 0.1519, 0.383], ["F", "1a", 0.6134, 0.6348, 0.8908], ["F", "1a", 0.7479, 0.0544, 0.1294], ["F", "1a", 0.7757, 0.7307, 0.3791], ["F", "1a", 0.8556, 0.5162, 0.6417]], "relaxed_in": "r²SCAN+U (U = 1 eV on Cr)", "starting_structure": "a calculated one from the Alexandria database"}, "values": {"magnetic_order": "antiferromagnetic", "kind_of_order_is_decided_in_this_method": true, "net_moment_μB_per_formula_unit": 0.0, "site_moments_μB": {"Cr1": [2.13, -2.13], "Cr2": [2.09, -2.09], "Cr3": [2.4, -2.4], "Cr4": [2.4, -2.4], "O": [0.38, -0.38]}, "list_of_orders": [{"order": "the ground state's order (spins opposed in none of the Cr3–Cr4 pairs at 2.98 Å, none of the Cr1–Cr2 pairs at 3.55 Å, none of the Cr1–Cr4 pairs at 3.56 Å, all of the Cr1–Cr2 pairs at 3.57 Å, half of the Cr1–Cr4 pairs at 3.61 Å and all of the Cr3–Cr4 pairs at 3.81 Å)", "energy_meV_per_magnetic_atom": -10.9}, {"order": "spins opposed in none of the Cr3–Cr4 pairs at 2.98 Å, all of the Cr1–Cr2 pairs at 3.55 Å, none of the Cr1–Cr4 pairs at 3.56 Å, none of the Cr1–Cr2 pairs at 3.57 Å, all of the Cr1–Cr4 pairs at 3.61 Å and all of the Cr3–Cr4 pairs at 3.81 Å", "energy_meV_per_magnetic_atom": -10.1}, {"order": "spins opposed in none of the Cr3–Cr4 pairs at 2.98 Å, all of the Cr1–Cr2 pairs at 3.55 Å, all of the Cr1–Cr4 pairs at 3.56 Å, none of the Cr1–Cr2 pairs at 3.57 Å, none of the Cr1–Cr4 pairs at 3.61 Å and all of the Cr3–Cr4 pairs at 3.81 Å", "energy_meV_per_magnetic_atom": -8.5}, {"order": "parallel spins", "energy_meV_per_magnetic_atom": 0}]}, "ground_state": {"method": "r²SCAN+U", "program": "dft", "energy_above_hull_meV_per_atom": 61}, "notes_on_the_results": {"notes": ["By their coarse meshes of k-points, the list's energies can be several meV off.", "Another structure of this formula, one from the Materials Project in space group C2, lies 35 meV per atom below the crystal.", "Spins are parallel out to 3.55 Å, and opposed in all of the Cr1–Cr2 pairs at 3.57 Å and in half of the Cr1–Cr4 pairs at 3.61 Å. The spins form alternating (101) layers, 3.5 Å apart. The pairs that F bridges at over 140° are Cr–F–Cr at 3.60 Å (141°) and 3.81 Å (177 to 179°), all opposed.", "This is the lowest state found from 39 collinear starts. The list's distances and energies, per Cr, are from rougher runs with fewer k-points, on the structure relaxed from parallel spins. With the two compared states relaxed and with the full k-points, this state lies 11.4 meV per Cr below parallel spins. The list leaves out further states, from −7.9 up.", "The electrons with a U may settle in several states, and this is the lowest that a search found in this cell."]}}